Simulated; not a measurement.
{"formula": "V2FeIr9", "space_group": "P4/mmm", "property": "electric field gradients and quadrupole couplings", "method": {"name": "r²SCAN", "program": "dft", "known_error": "These runs use the DFT code's usual PAW data, as the ground state did."}, "notes": ["The gradients are for atoms at rest. Vzz is the tensor's principal value of largest size. A coupling is the size of eQVzz/h, for the isotope's tabulated quadrupole moment Q (Stone, IAEA, INDC(NDS)-0833, 2021). A site's number counts its element's sites in the structure's order.", "Spin–orbit coupling is left out, which can move the gradients at and beside Ir. In our tests it moved some heavy elements' by next to nothing, and Bi's in Bi₂Se₃ by over half.", "The remaining notes are on the crystal's structure and ground state.", "r²SCAN puts the magnetic metals Cr, Fe and Co too low in energy beside many of their compounds, so one that has been made can seem unstable, most of all where that element is among its competing phases.", "r²SCAN can give a metal moments that are too large, or that the real one lacks, and can choose the wrong order."], "caution": "Some of these results are doubtful; see the notes after them.", "values": {"sites": {"V": {"Vzz_1e21_V_per_m2": 0.22, "asymmetry": 0.24, "isotope": "51V", "quadrupole_coupling_size_MHz": 0.275, "highest_NQR_line_MHz": 0.059}, "Fe": {"Vzz_1e21_V_per_m2": -0.69, "asymmetry": 0.22}, "Ir1": {"Vzz_1e21_V_per_m2": -4.42, "asymmetry": 0.0, "Vzz_axis": "along c", "isotope": "191Ir", "quadrupole_coupling_size_MHz": 87.3, "highest_NQR_line_MHz": 43.6}, "Ir2": {"Vzz_1e21_V_per_m2": -4.84, "asymmetry": 0.02, "Vzz_axis": "at right angles to c", "isotope": "191Ir", "quadrupole_coupling_size_MHz": 95.5, "highest_NQR_line_MHz": 47.7}, "Ir3": {"Vzz_1e21_V_per_m2": -5.7, "asymmetry": 0.05, "Vzz_axis": "along c", "isotope": "191Ir", "quadrupole_coupling_size_MHz": 112, "highest_NQR_line_MHz": 56.2}, "Ir4": {"Vzz_1e21_V_per_m2": -5.71, "asymmetry": 0.08, "Vzz_axis": "at right angles to c", "isotope": "191Ir", "quadrupole_coupling_size_MHz": 113, "highest_NQR_line_MHz": 56.4}}}, "structure": {"cell": {"a": 3.807, "c": 11.447}, "sites": [["V", "2g", 0, 0, 0.3298], ["Fe", "1a", 0, 0, 0], ["Ir", "1c", 0.5, 0.5, 0], ["Ir", "2e", 0, 0.5, 0.5], ["Ir", "2h", 0.5, 0.5, 0.3346], ["Ir", "4i", 0, 0.5, 0.1702]], "relaxed_in": "r²SCAN", "starting_structure": "a calculated one from the Alexandria database"}, "ground_state": {"method": "r²SCAN", "program": "dft", "energy_above_hull_meV_per_atom": 8, "magnetic_order": "antiferromagnetic"}, "notes_on_the_results": {"notes": ["By Löwdin's projections in the DFT code, Ir2's d orbitals hold 7.89 electrons, and dxy + dx²−y² − (dxz + dyz)/2 − dz² is +0.05, with z along the axis of Vzz; Ir3's d orbitals hold 7.88 electrons, and dxy + dx²−y² − (dxz + dyz)/2 − dz² is +0.03, with z along the axis of Vzz; Ir4's d orbitals hold 7.91 electrons, and dxy + dx²−y² − (dxz + dyz)/2 − dz² is +0.05, with z along the axis of Vzz. These counts move charge from anions to cations, so they compare only between sites with like neighbours, and to about 0.03 electron. A positive imbalance makes Vzz more positive, but uneven p orbitals, which aren't counted, often outweigh it.", "The gradient at Ir1, Ir2, Ir3 and Ir4 is less sure than the known error says.", "At V and Fe, a coarser mesh of k-points may change the gradient by up to a quarter, or by 0.04 × 10²¹ V/m² where it is small.", "The gradients are those of the magnetic state, whose order, uneven filling of the orbitals or slight distortion can give a site a gradient or an asymmetry that the structure's symmetry forbids. Where it makes a site's atoms differ, the largest is given. Vzz runs from −4.84 to −4.67 at Ir2 and from −5.71 to −5.25 at Ir4. An NQR line leaves out the hyperfine field of that order, which would split it."]}, "run_times": {"this_property": ["r²SCAN single point with electric field gradients (24 atoms, 576 k-points, spin-polarised): 5.3 min on 16 vCPUs (Intel Xeon).", "r²SCAN single point with electric field gradients on a coarser k-mesh as a check (24 atoms, 320 k-points, spin-polarised): 1.8 min on 16 vCPUs (Intel Xeon).", "r²SCAN single point (24 atoms, 400 k-points, spin-polarised): 2.1 min on 16 vCPUs (AMD EPYC).", "Together these used 2.4 vCPU-hours."]}}